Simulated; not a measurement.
{"formula": "Zr3RuAl3Si2", "space_group": "P-62m", "property": "Mössbauer parameters", "of": {"nucleus": "99Ru"}, "method": {"name": "r²SCAN", "program": "dft", "known_error": "In our tests its isomer shifts missed 11 measured ones by 0.06 mm/s on average, of a range of 1.9."}, "notes": ["The parameters are for atoms at rest. Velocities are for the γ ray of 89.4 keV. The coupling is eQVzz, for the excited level's tabulated quadrupole moment Q of +231 mb (Stone, IAEA, INDC(NDS)-0833, 2021).", "The hyperfine field rests on the calculated magnetic order, leaves out its orbital and dipolar parts, which can be as large, and isn't given as a value. In our tests on two oxides, with parallel spins, it was 0.9 and 2.9 times the measured one.", "The isomer shift is against Ru metal, from the density at the nucleus by a straight line that is fitted to the measured shifts of 11 sites. Four of those are complex ions, which we calculated in salts of our own choice. We haven't compared this nucleus's calculated couplings with measured ones.", "The gradients are those of the magnetic state, whose order, uneven filling of the orbitals or slight distortion can give a site a gradient or an asymmetry that the structure's symmetry forbids."], "caution": "The crystal's structure or ground state is in some doubt; see the notes after the results.", "values": {"sites": {"Ru": {"isomer_shift_mm_per_s": -0.15, "quadrupole_coupling_mm_per_s": 0.15, "Vzz_1e21_V_per_m2": 1.88, "asymmetry": 0, "Vzz_axis": "along c", "contact_hyperfine_field_T": null}}}, "structure": {"cell": {"a": 6.603, "c": 4.032}, "sites": [["Zr", "3f", 0.4216, 0, 0], ["Ru", "1a", 0, 0, 0], ["Al", "3g", 0.7618, 0, 0.5], ["Si", "2d", "1/3", "2/3", 0.5]], "relaxed_in": "r²SCAN", "starting_structure": "a calculated one from the Alexandria database"}, "ground_state": {"method": "r²SCAN", "program": "dft", "energy_above_hull_meV_per_atom": 66, "magnetic_order": "ferromagnetic", "kind_of_order_is_decided_in_this_method": false}, "notes_on_the_results": {"notes": ["At Ru the calculation gives a contact hyperfine field of −2.0 T, counted as positive along the crystal's net spin moment.", "By Löwdin's projections, Ru's d orbitals hold 7.62 electrons, and dxy + dx²−y² − (dxz + dyz)/2 − dz² is −0.01, with z along the axis of Vzz. These counts move charge from anions to cations, so they compare only between sites with like neighbours, and to about 0.03 electron. A positive imbalance makes Vzz more positive, but uneven p orbitals, which aren't counted, often outweigh it.", "The remaining notes are on the crystal's structure and ground state.", "The magnetic order is undecided, since the lowest states are too close to rank with confidence. DFT often gives a metal weak moments that the real one lacks, so this one's may not be real."]}, "run_times": {"this_property": ["r²SCAN single point with electric field gradients, 2 runs (9 atoms, spin-polarised): 28 s (1,600 k-points) and 62 s (2,940 k-points) on 16 vCPUs (AMD EPYC).", "r²SCAN single point (9 atoms, 768 k-points, spin-polarised): 70 s on 4 vCPUs (AMD EPYC).", "Together these used 29 vCPU-minutes."]}}